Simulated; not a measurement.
{"film": "Ru", "face": "Ru(0001)", "precursor": "Ru(PF3)5", "co_reactants": ["chd"], "abbreviations": {"chd": "1,3-cyclohexadiene, C6H8", "C6H6": "benzene, C6H6"}, "about": "A calculated cycle of thermal atomic layer deposition (ALD), in growth on one face of the film itself, so it says nothing of nucleation on another material. Its values are calculated, and use a measurement only where they say so. The precursor and the process may never have been tried, and volatility wasn't calculated. * marks an adsorbed species, (g) a gas and (s) a solid. Formulas show which atoms are joined, and no multiple bonds.", "caveat": "In rev-vdW-DF2's tests of this slab with Cl, CO and an adatom, a finer k-mesh than the energies' moved an energy of adsorption by up to 0.01 eV (0.5%), a wider cell (where the site was the same) by 0.01 eV (0.6%), and more held layers by 0.07 eV (3.3%), where the percentages are of those energies' mean size.", "series": ["Thermal ALD on Ru(0001) with chd, in which the metal's precursor changes", "Thermal ALD on Ru(0001) from Ru(PF3)5, in which the co-reactant changes", "Thermal ALD from Ru(PF3)5 and chd, in which the film or its face changes"], "conditions": "Ru(PF3)5 at 10 Pa for 2 s, then chd at 100 Pa for 10 s, each followed by 5 s in vacuum.", "method": {"slab": "The slab was cut from the crystal at rev-vdW-DF2's lattice (a = 2.711, c = 4.276 Å), and is 6.4 Å thick, with its lowest 50% of atoms held.", "dft": "Plane-wave PAW DFT in our DFT code. Each adsorbed fragment and each step was calculated alone on a slab about 11 to 14 Å wide. Learned potentials proposed poses and paths, and rev-vdW-DF2 gave the structures and the adsorbates' harmonic vibrations. r²SCAN+rVV10, optB88-vdW and RPBE are single points on those. optB88-vdW is close kin to rev-vdW-DF2, so their agreement shows little. RPBE has no dispersion, and can leave a molecule unbound on those structures, which acts as a false barrier to its landing, so its kinetics means little for bulky precursors.", "network": "The steps were listed by rule: the loss of each ligand, the scissions of small fragments, chosen transfers of H and of ligands, and the ways to volatile products. A step outside that list may be faster. A metal complex or silane that any of our cycles doses is taken only in the pose in which it lands, even where a step makes it on the face. Some have a form that is lower by 0.2 to about 2 eV, so such a step can be far too slow. A larger ligand breaks down only by the one or two routes that a rough search with the learned potential PET-MAD found easiest, and takes H in one order. That choice matters: for one Ru precursor, adding other cycles' carbon fragments cut the growth 7 to 600 times, and the precursor's own deposition thousands of times.", "rates": "Harmonic transition-state theory, on the adsorbates' own modes less a saddle's lowest, with those under 50 cm⁻¹ raised to that, and ideal gases with their full entropy. There's no tunnelling, and equivalent paths count once. Diffusion and a molecule's landing in its adsorbed state are assumed to have no barrier. An atom joins or leaves a solid, with no barrier, as a bare adatom. On a flat face a lone one usually lies well above the solid, so the last ligand may leave more easily at a real step or island. A metal atom can also do so with one of the face's O, as at a kink, and in a further run with one halogen. Either can give etching, which may or may not be real. Where DFT's layers of a compound film's own elements, or of Al or Zn, gather into islands, atoms also pass straight between those and the solids, which can speed etching as well as growth, though a step's values are a lone adatom's. Other atoms first have to leave theirs.", "simulation": "Our own mean-field rate equations, with 15 sites a nm² and nothing fitted to measurements, ran from the clean face for up to 100 cycles. Residues can go on building up for thousands, so even a growth that isn't marked as still changing may later fall, or stop. By-products never return, one with a metal, Si or B but no C or H leaves no faster than its vapour pressure in that functional allows (where it isn't also a reactant, and the calculated solids and 100 Pa of O2 can make it up; RPBE's is often many powers of ten above the others', and can give false etching), and the face keeps its structure. In a cycle, residues stay on top and block the face, and a solid that their chemical potentials favour is only noted. The precursor was also run by itself, on the steps that all its cycles on this face share, and once more with its metal's carbides, nitrides, oxides and phosphides free to grow and one atomic layer of the film within reach. Any carbon of its own can also become graphite, with no barrier, in a third such run, and in no other. In those three its own O, and its N except on a nitride, are crowded as its other fragments are. No other solid has a surface of its own, so the model can miss the growth of an oxide that ends a real window. The cycles ended sooner only where they repeated exactly, or were very slow to integrate. Any others are marked as still changing if their deposit varied by over 5% plus 0.005 atoms a nm² in the last 30, unless they swing. A swing's mean can depend on the time steps. Bare foreign adatoms that are under 1e-20 a site name no solid, unless the face also holds islands of them, or bare carbon chains.", "crowding": "A fragment's binding weakens as in DFT's layers of it, or of one with the same two or more atoms other than H, and steeply beyond the densest, which a small cell can make too sharp for a large ligand. Any other, and NH3, is raised by the layer's spreading pressure times its van der Waals footprint, and if it's volatile by at most its binding. Any attraction in DFT's layers is left out, unless single atoms gather into islands. A gas with a calculated vapour pressure counts as volatile above 1e-4 Pa, a sharp switch that can itself start or stop the growth. Only this cycle's own layers lend their curves, so another cycle on this face may crowd the same fragment differently. A molecule that may lie on top of the layer takes almost no room, so one that evaporates slowly can pile up past a layer. A metal complex's saddle is raised as its reactants are, and any other by the mean of its two sides. There are no hydrogen bonds between unlike species, so NH3 and H2O are hindered too much. In 5678 of our rev-vdW-DF2 calculations of a fragment or a saddle in a layer of another, made after this rule was chosen, the mean rise was 0.52 eV, and 0.80 eV by this rule, whose mean error was 0.50 eV (77% of the rises' mean size). 40% of those layers were of O, CO, Cl or F, and 75% on pure metals. A full layer can jam, since a step's products need their whole size in it, which can give a false lack of growth. Growth can be very sensitive to those sizes: making one residue 7% smaller cut one cycle's a hundredfold, and giving fragments that differ only in H their own sizes, in place of one, moved some onsets by over 200 K, in several functionals alike. The model also assumes that H crowds only H, that bare metal atoms crowd only each other, that a co-reactant's own O, N, halogen, Si, B, Al or Zn species crowd only each other (but for O beside a halide or oxide precursor), and that all the rest crowd each other. In DFT's layers those groups do crowd each other. The assumption stands in for a real layer's defects and for reactions on top of it, so the groups' amounts can add up to more than a real face holds. One further run has a single group. Where a layer was calculated in two cells, and its lone fragment binds more strongly in the wider one than in the narrower, that gain is left out, as is any smaller repulsion."}, "checks_against_measurements": ["This model missed our pass mark against published processes (70% of each outcome right, and temperatures within 50 K, better than guessing their median and 75% in order). So did an earlier version, whose cases guided its changes. It ran at its own doses, on flat faces, and is fitted to no case, but wasn't built blind to any. Growth counted, self-limited or not, at any temperature that the paper tried, unless one foreign solid stayed favoured. The figures are rev-vdW-DF2's. Its new cases are too few for a pass. Of 6 processes that grew the metal, it grew it in 3, but all of those are just old cases with one more dose. In 6 that grew an oxide or a nitride, it grew no metal, but nothing else either. For 7 precursors, its temperatures of decomposition were a mean 219 K from the published ones (42% of the absolute temperature; +162 K with its sign), or 120 K (23%; +40 K) if their carbon can become graphite, against 85 K for guessing their median. Many of the published ones are only upper bounds, and one is disputed. On the old cases, which are no test of the changes, it grew the metal in 19 of the 24 that did (RPBE in 4, and rev-vdW-DF2 in 2 if every adsorbate crowds every other), and wrongly in 3 of the 11 that didn't. It was off by 78 K (16%; +58 K) in 18 lowest reported temperatures of growth, against 47 K for guessing, and by 267 K (50%; +255 K) in 8 of decomposition, or 126 K (24%; +37 K) with graphite, against 86 K. Temperatures outside 50 to 650 °C count as those ends, and without graphite 9 of the 15 precursors didn't decompose below 650 °C. Most of the processes that grew the metal burn the ligands of Ru, Rh or Ir, and none confirms the model's growth from a chloride, or of a silicide or an aluminide.", "Against the tabulated enthalpies of 26 whole reactions of 12 precursors (halides, carbonyls and RuO₄), for each molecule of precursor, the mean absolute error was 1.57 eV (47% of the mean size) in rev-vdW-DF2, 1.59 (47%) in r²SCAN+rVV10, 1.94 (57%) in optB88-vdW and 1.76 (52%) in RPBE. Every one was too far uphill in every method, so the methods' spread doesn't show this error. VASP repeated three of them in all but RPBE, and was a further 0.05 to 0.36 eV uphill (2% to 13% of the error). In rev-vdW-DF2, 93 differences between them of over 0.3 eV (5.1 on average) were 15% off, and 95% had the right sign. So rev-vdW-DF2 missed our pass mark (0.5 eV and 15%). For 3 that burn two precursors' ligands, the mean absolute error was 5.53 eV (8.9% of the mean size) in rev-vdW-DF2, 4.46 (7.1%) in r²SCAN+rVV10, 5.67 (9.1%) in optB88-vdW and 4.88 (7.8%) in RPBE. So rev-vdW-DF2 missed our pass mark (the same).", "Against 15 barriers of small molecules on Ru, Rh, Ir and NiAl, derived from measurements (three are those of functionals that match molecular beams, one of them RPBE), the mean absolute error was 0.41 eV (46% of the mean size) in rev-vdW-DF2, 0.50 (55%) in r²SCAN+rVV10, 0.35 (39%) in optB88-vdW and 0.16 (18%) in RPBE. On average rev-vdW-DF2 put the 7 from the gas 0.56 eV (77%) too low, the 5 splittings on the surface 0.29 eV (31%) too low and the 3 recombinations 0.28 eV (22%) too high. In rev-vdW-DF2, 29 differences between them of over 0.2 eV (0.87 on average) were 58% off, and 86% had the right sign. So rev-vdW-DF2 missed our pass mark (0.2 eV and 25%, with differences under 50% off and 85% right in sign). RPBE met it. Trends between faces are barely tested. No measured case had a halogen, a precursor or a large ligand, or was on Mo or a silicide.", "Against 9 binding energies of H, O and small molecules on Ru, Rh and Ir, derived from measurements, the mean absolute error was 0.33 eV (29% of the mean size) in rev-vdW-DF2, 0.49 (43%) in r²SCAN+rVV10, 0.33 (29%) in optB88-vdW and 0.29 (25%) in RPBE. In rev-vdW-DF2, all of them were too strong. RPBE's error is mostly that of NH₃ and two alkanes, which it binds too weakly or not at all. In rev-vdW-DF2, 7 differences between them of over 0.2 eV (0.61 on average) were 25% off, and 100% had the right sign. So rev-vdW-DF2 missed our pass mark (0.2 eV and 25%, with differences under 50% off and 85% right in sign). Trends between faces are barely tested. No measured case had a halogen, a precursor or a large ligand, or was on Mo or a compound."], "this_network": {"fragments": 62, "steps": {"with a saddle": 68, "dropped, since a fragment of theirs falls apart by itself": 1}, "layers": 9}, "how_steps_are_given": "Each functional's list is the reaction energy and the barrier (electronic, in eV), and log10 of the rate constant per second at 200, 300 and 400 °C. All are for the bare face, and count from reactants that lie apart, so crowding changes them. A rate is the constant times each reactant's coverage, and a landing's is for one site at its dose's pressure. The bonds and the prefactor are rev-vdW-DF2's, and the prefactor goes with the electronic barrier at 300 °C. The lists of fastest steps rank only scissions, chosen transfers and desorption, and not additions or most other reverse steps, which may be faster.", "cycle": {"simulation": "rev-vdW-DF2's at 400 °C", "outcome": "no growth of Ru, with solid C favoured", "route": "A closed route for one unit of film, which doesn't run at any useful rate. It's pieced together from the commonest steps in any of that simulation's cycles, with a preference for taking up a co-reactant and for ordinary by-products.", "net": {"reaction": "Ru(PF3)5(g) + 15 chd(g) → Ru(s) + 15 C6H6(g) + 5 PH3(g) + 15 HF(g)", "electronic energy, and free energy at 200, 300 and 400 °C with each gas at 1 bar, in eV": {"rev-vdW-DF2": [6.47, -8.03, -10.63, -13.26], "r²SCAN+rVV10": [8.57, -5.93, -8.53, -11.16], "optB88-vdW": [6.64, -7.86, -10.46, -13.09], "RPBE": [2.73, -11.77, -14.37, -17.0]}, "agreement": "The functionals agree on the sign at 300 °C, where they differ by up to 5.84 eV, or 53% of its mean size.", "by_other_methods": {"about": "Enthalpy at 298 K, partly from measurement. The gases and the solid's free atoms are in each method, in Gaussians, with rev-vdW-DF2's vibrations. The atoms condense by their elements' measured enthalpies of sublimation (CRC Handbook, 2000), and a compound forms from its elements in rev-vdW-DF2. It has no spin–orbit coupling, whose lowering of a heavy atom would put deposition further downhill. No rate or simulation uses it. Against the tabulated enthalpies of 12 reductions of gaseous halides and oxides by H₂, the mean absolute error was 0.46 eV (20% of the mean size) in ωB97M-V, 0.55 (23%) in ωB97M(2) and 0.35 (15%) in CCSD(T). So ωB97M-V missed our pass mark (0.5 eV and 15%). On the 26 reactions by which the slabs' methods were checked, the mean absolute error was 0.72 eV (21% of the mean size) in ωB97M-V, 0.85 (25%) in ωB97M(2) and 0.32 (9.4%) in CCSD(T). On the 3 that burn ligands, the mean absolute error was 1.68 eV (2.7% of the mean size) in ωB97M-V, 1.68 (2.7%) in ωB97M(2) and 0.32 (2.1%) in CCSD(T) (on the 1 that gave a value). No scored case had Rh or Ir.", "enthalpy_at_25_°C_eV": {"CCSD(T)": 5.78, "ωB97M-V": 6.02, "ωB97M(2)": 6.11}}}, "doses": [{"dose": "Ru(PF3)5", "sum": "Ru(PF3)5(g) → Ru(s) + 5 PF* + 10 F*", "steps": [{"step": "Ru(PF3)5(g) → Ru(PF3)5*", "rev-vdW-DF2": [-0.51, 0.0, 3.5, 2.9, 2.4], "r²SCAN+rVV10": [-0.79, 0.0, 3.5, 3.5, 3.5], "optB88-vdW": [-0.74, 0.0, 3.5, 3.5, 3.5], "RPBE": [0.42, 0.42, -6.3, -5.2, -4.5]}, {"step": "Ru(PF3)5* → Ru(PF3)4* + PF3*", "rev-vdW-DF2": [-2.85, 0.44, 6.7, 7.5, 8.1], "r²SCAN+rVV10": [-3.44, 0.15, 9.8, 10.0, 10.2], "optB88-vdW": [-2.67, 0.4, 7.1, 7.8, 8.3], "RPBE": [-1.14, 1.64, -6.1, -3.1, -1.0], "bonds_at_the_saddle": "Ru–P 2.33 Å", "log10_prefactor": 11.4}, {"step": "Ru(PF3)4* → Ru(PF3)3* + PF3*", "rev-vdW-DF2": [-1.27, 0.03, 11.9, 11.9, 11.9], "r²SCAN+rVV10": [-1.18, 0.01, 12.0, 12.1, 12.1], "optB88-vdW": [-1.29, 0.05, 11.7, 11.7, 11.8], "RPBE": [-1.86, 0.07, 11.4, 11.5, 11.6], "bonds_at_the_saddle": "Ru–P 2.37 Å", "log10_prefactor": 12.2}, {"step": "Ru(PF3)3* → Ru(PF3)2* + PF3*", "rev-vdW-DF2": [-0.15, 0.42, 8.2, 8.9, 9.5], "r²SCAN+rVV10": [-0.29, 0.38, 8.6, 9.3, 9.8], "optB88-vdW": [-0.1, 0.4, 8.3, 9.0, 9.6], "RPBE": [0.03, 0.57, 6.5, 7.5, 8.3], "bonds_at_the_saddle": "Ru–P 3.30 Å", "log10_prefactor": 12.6}, {"step": "Ru(PF3)2* → Ru(PF3)* + PF3*", "rev-vdW-DF2": [-0.6, 8.4, 9.1, 9.6], "r²SCAN+rVV10": [-0.61, 0.47, 7.4, 8.3, 8.9], "optB88-vdW": [-0.58, 0.35, 8.8, 9.4, 9.9], "RPBE": [-0.52, 0.31, 9.1, 9.7, 10.1], "bonds_at_the_saddle": "Ru–P 3.33 Å", "log10_prefactor": 12.5}, {"step": "Ru(PF3)* → Ru* + PF3*", "rev-vdW-DF2": [-0.04, 0.44, 8.1, 8.9, 9.5], "r²SCAN+rVV10": [0.0, 0.52, 7.3, 8.3, 8.9], "optB88-vdW": [-0.04, 0.46, 7.9, 8.8, 9.4], "RPBE": [-0.13, 0.47, 7.9, 8.7, 9.3], "bonds_at_the_saddle": "Ru–F 3.34 Å", "log10_prefactor": 12.8}, {"step": "PF3* → PF2* + F*", "times": "5", "rev-vdW-DF2": [-0.05, 0.91, 3.2, 4.9, 6.1], "r²SCAN+rVV10": [-0.09, 0.92, 3.1, 4.8, 5.9], "optB88-vdW": [-0.01, 0.94, 2.9, 4.6, 5.8], "RPBE": [0.13, 1.07, 1.5, 3.5, 4.9], "bonds_at_the_saddle": "F–P 2.11 Å", "log10_prefactor": 12.9}, {"step": "PF2* → PF* + F*", "times": "5", "rev-vdW-DF2": [-0.2, 0.62, 6.5, 7.6, 8.4], "r²SCAN+rVV10": [-0.28, 0.7, 5.6, 6.9, 7.8], "optB88-vdW": [-0.19, 0.62, 6.5, 7.7, 8.5], "RPBE": [-0.06, 0.73, 5.4, 6.7, 7.6], "bonds_at_the_saddle": "P–F 2.14 Å", "log10_prefactor": 13.1}, {"step": "Ru* → Ru(s)", "reaction_energy_eV": {"rev-vdW-DF2": -1.34, "r²SCAN+rVV10": -1.37, "optB88-vdW": -1.26, "RPBE": -1.24}}]}, {"dose": "chd", "sum": "15 chd(g) + 5 PF* + 10 F* → 15 C6H6(g) + 5 PH3(g) + 15 HF(g)", "steps": [{"step": "chd(g) → chd*", "times": "15", "rev-vdW-DF2": [-2.48, 0.0, 5.0, 4.9, 4.9], "r²SCAN+rVV10": [-2.89, 0.0, 5.0, 4.9, 4.9], "optB88-vdW": [-2.29, 0.0, 5.0, 4.9, 4.9], "RPBE": [-0.72, 0.0, 5.0, 4.9, 4.9]}, {"step": "chd* → cyclo[CH2CHCHCHCHCH]* + H*", "times": "15", "rev-vdW-DF2": [-0.78, 0.02, 13.0, 13.1, 13.1], "r²SCAN+rVV10": [-0.83, 0.02, 13.0, 13.1, 13.1], "optB88-vdW": [-0.72, 0.09, 13.0, 13.1, 13.1], "RPBE": [-0.64, 0.1, 12.9, 12.9, 13.0], "bonds_at_the_saddle": "C–H 1.39 Å", "log10_prefactor": 13.2}, {"step": "cyclo[CH2CHCHCHCHCH]* → C6H6* + H*", "times": "15", "rev-vdW-DF2": [-0.62, 0.47, 9.4, 10.1, 10.6], "r²SCAN+rVV10": [-0.7, 0.51, 9.0, 9.8, 10.3], "optB88-vdW": [-0.53, 0.53, 8.7, 9.5, 10.1], "RPBE": [-0.48, 0.55, 8.5, 9.4, 10.0], "bonds_at_the_saddle": "C–H 1.60 Å", "log10_prefactor": 14.2}, {"step": "C6H6* → C6H6(g)", "times": "15", "rev-vdW-DF2": [2.45, 2.45, -9.6, -5.1, -1.9], "r²SCAN+rVV10": [2.83, 2.83, -13.7, -8.5, -4.8], "optB88-vdW": [2.2, 2.2, -7.0, -2.9, -0.1], "RPBE": [0.64, 0.64, 9.6, 10.8, 11.6], "log10_prefactor": 16.4}, {"step": "PF* → F* + P*", "times": "5", "rev-vdW-DF2": [0.04, 0.87, 4.0, 5.6, 6.7], "r²SCAN+rVV10": [-0.04, 0.96, 3.0, 4.8, 6.0], "optB88-vdW": [-0.01, 0.82, 4.6, 6.1, 7.1], "RPBE": [0.21, 0.98, 2.9, 4.7, 5.9], "bonds_at_the_saddle": "F–P 2.16 Å", "log10_prefactor": 13.3}, {"step": "F* + H* → HF*", "times": "15", "rev-vdW-DF2": [0.79, 1.14, 1.8, 3.9, 5.3], "r²SCAN+rVV10": [0.95, 1.31, 0.1, 2.4, 4.1], "optB88-vdW": [0.78, 1.16, 1.6, 3.7, 5.2], "RPBE": [0.57, 1.05, 2.9, 4.7, 6.1], "bonds_at_the_saddle": "F–H 1.29 Å", "log10_prefactor": 13.9}, {"step": "HF* → HF(g)", "times": "15", "rev-vdW-DF2": [0.22, 0.22, 11.9, 12.2, 12.3], "r²SCAN+rVV10": [0.33, 0.33, 10.7, 11.2, 11.5], "optB88-vdW": [0.23, 0.23, 11.7, 12.0, 12.2], "RPBE": [-0.04, 0.0, 13.0, 13.1, 13.1], "log10_prefactor": 14.1}, {"step": "H* + P* → PH*", "times": "5", "rev-vdW-DF2": [0.6, 0.72, 5.9, 7.3, 8.2], "r²SCAN+rVV10": [0.63, 0.82, 4.9, 6.4, 7.5], "optB88-vdW": [0.57, 0.71, 6.1, 7.4, 8.3], "RPBE": [0.51, 0.65, 6.7, 7.9, 8.8], "bonds_at_the_saddle": "P–H 1.91 Å", "log10_prefactor": 13.6}, {"step": "PH* + H* → PH2*", "times": "5", "rev-vdW-DF2": [0.68, 0.91, 2.8, 4.6, 5.8], "r²SCAN+rVV10": [0.76, 0.99, 2.0, 3.9, 5.2], "optB88-vdW": [0.69, 0.83, 3.6, 5.2, 6.4], "RPBE": [0.66, 0.81, 3.8, 5.4, 6.5], "bonds_at_the_saddle": "P–H 1.45 Å", "log10_prefactor": 12.6}, {"step": "PH2* + H* → PH3*", "times": "5", "rev-vdW-DF2": [1.2, 1.25, -2.1, 0.5, 2.4], "r²SCAN+rVV10": [1.35, 1.39, -3.6, -0.7, 1.4], "optB88-vdW": [0.98, 1.06, -0.1, 2.2, 3.8], "RPBE": [0.95, 1.06, 0.0, 2.3, 3.9], "bonds_at_the_saddle": "P–H 1.44 Å", "log10_prefactor": 11.5}, {"step": "PH3* → PH3(g)", "times": "5", "rev-vdW-DF2": [1.64, 1.64, -1.2, 1.6, 3.6], "r²SCAN+rVV10": [1.85, 1.85, -3.4, -0.2, 2.0], "optB88-vdW": [1.61, 1.61, -0.8, 1.9, 3.8], "RPBE": [1.07, 1.07, 4.9, 6.6, 7.9], "log10_prefactor": 16.0}]}]}, "competing_reactions": {"fastest_steps_of_each_reactant_and_ligand": {"Ru(PF3)5*": [{"step": "Ru(PF3)5* → Ru(PF3)5(g)", "rev-vdW-DF2": [0.51, 0.51, 13.0, 13.1, 13.1], "r²SCAN+rVV10": [0.79, 0.79, 10.0, 11.2, 12.1], "optB88-vdW": [0.74, 0.74, 10.5, 11.6, 12.4], "RPBE": [-0.42, 0.0, 13.0, 13.1, 13.1], "log10_prefactor": 17.5}, {"step": "Ru(PF3)5* → Ru(PF3)4* + PF3*", "values": "as above"}], "chd*": [{"step": "chd* → cyclo[CH2CHCHCHCHCH]* + H*", "values": "as above"}, {"step": "chd* → chd(g)", "rev-vdW-DF2": [2.48, 2.48, -8.4, -3.8, -0.6], "r²SCAN+rVV10": [2.89, 2.89, -12.8, -7.4, -3.7], "optB88-vdW": [2.29, 2.29, -6.4, -2.1, 0.8], "RPBE": [0.72, 0.72, 10.3, 11.7, 12.6], "log10_prefactor": 18.0}], "PF3*": [{"step": "PF3* → PF2* + F*", "values": "as above"}, {"step": "PF3* → PF3(g)", "rev-vdW-DF2": [1.81, 1.81, -1.8, 1.3, 3.5], "r²SCAN+rVV10": [2.24, 2.24, -6.4, -2.5, 0.3], "optB88-vdW": [1.8, 1.8, -1.7, 1.5, 3.6], "RPBE": [1.21, 1.21, 4.6, 6.6, 8.0], "log10_prefactor": 17.2}]}, "the_precursor_alone": {"about": "One dose and purge of the precursor on the clean face at 400 °C, in rev-vdW-DF2's simulation.", "gases_given_off_less_taken_up_per_nm2": {"Ru(PF3)5(g)": -0.051}, "left_on_each_nm2": {"F*": 0.75, "P*": 0.24}, "one_of_its_routes": "Ru(PF3)5(g) → Ru(s) + 15 F* + 5 P*", "steps": [{"step": "Ru(PF3)5(g) → Ru(PF3)5*", "values": "as above"}, {"step": "Ru(PF3)5* → Ru(PF3)4* + PF3*", "values": "as above"}, {"step": "Ru(PF3)4* → Ru(PF3)3* + PF3*", "values": "as above"}, {"step": "Ru(PF3)3* → Ru(PF3)2* + PF3*", "values": "as above"}, {"step": "Ru(PF3)2* → Ru(PF3)* + PF3*", "values": "as above"}, {"step": "Ru(PF3)* → Ru* + PF3*", "values": "as above"}, {"step": "PF3* → PF2* + F*", "times": "5", "values": "as above"}, {"step": "PF2* → PF* + F*", "times": "5", "values": "as above"}, {"step": "PF* → F* + P*", "times": "5", "values": "as above"}, {"step": "Ru* → Ru(s)", "values": "as above"}]}, "by_thermodynamics": {"about": "Each reactant's most favourable overall reaction by itself or with the film, whatever its rate, among the calculated solids and this network's gases, by rev-vdW-DF2's free energy at 300 °C.", "Ru(PF3)5": {"reaction": "Ru(PF3)5(g) → Ru(s) + 5 PF3(g)", "electronic energy, and free energy at 200, 300 and 400 °C with each gas at 1 bar, in eV": {"rev-vdW-DF2": [2.3, -1.19, -1.85, -2.49], "r²SCAN+rVV10": [3.52, 0.03, -0.62, -1.26], "optB88-vdW": [2.31, -1.18, -1.83, -2.47], "RPBE": [1.59, -1.9, -2.55, -3.19]}, "agreement": "The functionals agree on the sign at 300 °C, where they differ by up to 1.93 eV, or 113% of its mean size."}, "chd": {"reaction": "chd(g) → 4 C(s) + 2 CH4(g)", "electronic energy, and free energy at 200, 300 and 400 °C with each gas at 1 bar, in eV": {"rev-vdW-DF2": [-2.61, -3.19, -3.29, -3.38], "r²SCAN+rVV10": [-2.76, -3.33, -3.44, -3.53], "optB88-vdW": [-2.65, -3.22, -3.32, -3.42], "RPBE": [-2.14, -2.71, -2.81, -2.91]}, "agreement": "The functionals agree on the sign at 300 °C, where they differ by up to 0.63 eV, or 20% of its mean size."}}, "decomposition_in_the_gas": {"method": "Single points in Gaussian bases in our DFT code, on PBE0-D3(BJ) structures, for the single steps that a search with the learned potential OrbMol-v2 found likeliest. Saddles have transition-state theory's rates, and bonds that break without one a ceiling, from rejoining at every collision. The rates are for 10 Pa of the vapour in 100 Pa of N2, and are forward ones alone, so less is lost where the products rejoin. Surfaces, chains and routes of several steps aren't counted, and can be far faster. Against 5 measured rates of silanes' and aluminium alkyls' eliminations at high pressure, the rates were off by a mean factor of 18.1 in ωB97M-V, 19.8 in PBE0-D3(BJ) and 86.0 in r²SCAN-D4. As free-energy barriers, in ωB97M-V, 8 differences between them of over 0.2 eV (0.68 on average) were 29% off, and 100% had the right sign. So ωB97M-V missed our pass mark (tenfold, with differences under 50% off and 85% right in sign). No transition metal's rate was checked, nor the slowing at low pressure. These rates aren't in the simulation.", "Ru(PF3)5": {"fastest_at_400_°C": "Ru(PF3)5 → Ru(PF3)4 + PF3", "log10 of a ceiling on the calculated channels' forward rate per second at 200, 300 and 400 °C": {"ωB97M-V": [0.1, 3.6, 5.9], "PBE0-D3(BJ)": [-0.6, 3.0, 5.4], "r²SCAN-D4": [-0.4, 3.1, 5.6], "ωB97M(2)": [-1.1, 2.5, 5.1], "CCSD(T)": [0.0, 3.5, 5.9]}}, "chd": {"fastest_at_400_°C": "chd → cyclo[CH2CHCHCHCHCH] + H", "doubts": ["A molecule with a ring or a multiple bond often falls apart fastest by a shift of hydrogen, a retro-ene step or its ring's opening, which the total lacks."], "log10 of a ceiling on the calculated channels' forward rate per second at 200, 300 and 400 °C": {"ωB97M-V": [-17.9, -11.9, -7.6], "PBE0-D3(BJ)": [-15.8, -10.2, -6.2], "r²SCAN-D4": [-14.8, -9.3, -5.4], "ωB97M(2)": [-18.4, -12.3, -7.9], "CCSD(T)": [-18.5, -12.3, -8.0]}}}}, "simulated_growth": {"about": "Simulated every 25 °C. Growth is the metal's atoms a nm² in the last cycle, and counts from 0.15. It's unlimited, as in chemical vapour deposition, if it's over 30 or if a dose of the precursor by itself still deposits over a quarter as much after 200 to 1,900 s of it, on the shared steps, which lack any traps or routes that this cycle's add. That deposit may then still be changing, by tenfold or more. What one reactant deposits otherwise is named at about that share, and etching is a net loss of the metal. Such rates assume an endless supply of gas. Self-limited growth needn't be saturated, since the cycle may clear the residues that stop a reactant by itself. A window is where growth is self-limited, the metal's share of the deposit is within 9 at.% of the film's, the precursor doesn't go on depositing with its residues, and no foreign solid is named. One is named only if it's favoured at the end of every dose (in unlimited growth, of the precursor's), among the elements and the incomplete set of compounds, nearly all binary, that were calculated. The face also has to hold over one atom a nm² of each of its foreign elements, even if only in whole ligands, so a solid may be favoured within a window too. Of several, the one that gains most for each of its atoms is named, though another may be more stable. All four functionals put every checked deposition from a halide, a carbonyl or RuO4 too far uphill, by about half of its enthalpy's mean size, so a lack of growth, or etching, may be false even where they agree.", "rev-vdW-DF2": {"outcomes": {"50 °C": "no growth of Ru", "75 to 625 °C": "no growth of Ru, with solid C favoured", "650 °C": "the equations couldn't be integrated"}, "°C": [100, 150, 200, 250, 300, 350, 400], "Ru in a cycle": [0, 0, 0, 0, 0, 0, 0], "Ru from the precursor alone": [0, 0, 0, 0, 0, 0, 0.0098], "at_400_°C_where_the_cycles_give_no_growth": {"left_on_each_nm2": {"CCHCHC*": 2.3, "CCHCHCCHC*": 1.1, "CCHC*": 0.63, "PF*": 0.22}}}, "r²SCAN+rVV10": {"outcomes": {"50 to 75 °C": "no growth of Ru", "100 to 650 °C": "no growth of Ru, with solid C favoured"}, "°C": [100, 150, 200, 250, 300, 350, 400], "Ru in a cycle": [0, 0, 0, 0, 0, 0, 0], "Ru from the precursor alone": [0, 0, 0, 0, 0.005, 0.017, 0.05], "at_400_°C_where_the_cycles_give_no_growth": {"left_on_each_nm2": {"CCHCHC*": 3.2, "P*": 1.1, "PF*": 0.62, "CCHC*": 0.19}}}, "optB88-vdW": {"outcomes": {"50 to 600 °C": "no growth of Ru, with solid C favoured", "625 °C": "the equations couldn't be integrated", "650 °C": "no growth of Ru, with solid C favoured"}, "°C": [100, 150, 200, 250, 300, 350, 400], "Ru in a cycle": [0, 0, 0, 0, 0, 0, 0], "Ru from the precursor alone": [0, 0, 0, 0.0085, 0.038, 0.11, 0.23], "at_400_°C_where_the_cycles_give_no_growth": {"left_on_each_nm2": {"CCHCHC*": 3.6, "P*": 0.54, "CCHC*": 0.23, "CCHCHCCHC*": 0.2}}}, "RPBE": {"outcomes": {"50 to 75 °C": "no growth of Ru", "100 to 650 °C": "no growth of Ru, with solid C favoured"}, "°C": [100, 150, 200, 250, 300, 350, 400], "Ru in a cycle": [0, 0, 0, 0, 0, 0, 0], "Ru from the precursor alone": [0, 0, 0, 0, 0, 0, 0], "at_400_°C_where_the_cycles_give_no_growth": {"left_on_each_nm2": {"C*": 3.2, "CCHC*": 0.41, "CCHCHC*": 0.3, "C2*": 0.23}}}, "rev-vdW-DF2, if every adsorbate crowds every other": {"50 to 625 °C": "no growth of Ru, with solid C favoured", "650 °C": "the equations couldn't be integrated"}}, "one_simulated_cycle": {"about": "Cycle 100 of rev-vdW-DF2's simulation at 400 °C, on each nm². Only the largest amounts are given.", "doses": [{"dose": "Ru(PF3)5", "gases_given_off_less_taken_up": {}, "left_after_its_purge": {"CCHCHC*": 2.3, "CCHCHCCHC*": 1.1, "CCHC*": 0.63, "PF*": 0.22}}, {"dose": "chd", "gases_given_off_less_taken_up": {}, "left_after_its_purge": {"CCHCHC*": 2.3, "CCHCHCCHC*": 1.1, "CCHC*": 0.63, "PF*": 0.22}}]}, "simulated_window_up_to_400_°C": {"rev-vdW-DF2": "none", "r²SCAN+rVV10": "none", "optB88-vdW": "none", "RPBE": "none", "agreement": "No functional has one.", "rev-vdW-DF2, if every adsorbate crowds every other": "none"}}